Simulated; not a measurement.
{"formula": "Ca2MnAlO5", "space_group": "Ima2", "property": "electric field gradients and quadrupole couplings", "method": {"name": "r²SCAN+U (U = 1.7 eV on Mn)", "program": "dft", "known_error": "In our tests on 74 crystals, none a known magnet or with a U, 83 quadrupole couplings lay typically 10% from the measured ones, but small ones can be far off, and in four salts with nearly degenerate d orbitals Fe's Mössbauer splittings were mostly 1.6 to 3 times too large."}, "notes": ["The gradients are for atoms at rest. Vzz is the tensor's principal value of largest size. A coupling is the size of eQVzz/h, for the isotope's tabulated quadrupole moment Q (Stone, IAEA, INDC(NDS)-0833, 2021). A site's number counts its element's sites in the structure's order.", "The gradients are those of the magnetic state, whose order, uneven filling of the orbitals or slight distortion can give a site a gradient or an asymmetry that the structure's symmetry forbids. Where it makes a site's atoms differ, the largest is given. An NQR line leaves out the hyperfine field of that order, which would split it.", "The remaining notes are on the crystal's structure and ground state.", "r²SCAN+U can choose the wrong magnetic order, or give one to a crystal that really has none."], "caution": "Some of these results are doubtful; see the notes after them.", "structure": {"cell": {"a": 14.676, "b": 5.551, "c": 5.285}, "sites": [["Ca", "8c", 0.1108, 0.0294, 0], ["Mn", "4a", 0, 0, 0.4901], ["Al", "4b", 0.25, 0.5736, 0.0308], ["O", "4b", 0.25, 0.6445, 0.3639], ["O", "8c", 0.0135, 0.7464, 0.2417], ["O", "8c", 0.1478, 0.0709, 0.4605]], "relaxed_in": "r²SCAN+U (U = 1.7 eV on Mn)", "starting_structure": "a measured one from the Crystallography Open Database"}, "values": {"sites": {"Ca": {"Vzz_1e21_V_per_m2": -2.04, "asymmetry": 0.97, "isotope": "43Ca", "quadrupole_coupling_size_MHz": 2.02, "highest_NQR_line_MHz": 0.388}, "Mn": {"Vzz_1e21_V_per_m2": 1.34, "asymmetry": 0.09, "isotope": "55Mn", "quadrupole_coupling_size_MHz": 10.7, "highest_NQR_line_MHz": 3.21}, "Al": {"Vzz_1e21_V_per_m2": -2.47, "asymmetry": 0.28, "Vzz_axis": "along a", "isotope": "27Al", "quadrupole_coupling_size_MHz": 8.74, "highest_NQR_line_MHz": 2.58}, "O1": {"Vzz_1e21_V_per_m2": 3.29, "asymmetry": 0.48, "isotope": "17O", "quadrupole_coupling_size_MHz": 2.03, "highest_NQR_line_MHz": 0.585}, "O2": {"Vzz_1e21_V_per_m2": 7.96, "asymmetry": 0.12, "isotope": "17O", "quadrupole_coupling_size_MHz": 4.93, "highest_NQR_line_MHz": 1.47}, "O3": {"Vzz_1e21_V_per_m2": 3.14, "asymmetry": 0.54, "isotope": "17O", "quadrupole_coupling_size_MHz": 1.94, "highest_NQR_line_MHz": 0.555}}}, "ground_state": {"method": "r²SCAN+U", "program": "dft", "energy_above_hull_meV_per_atom": 3, "magnetic_order": "ferromagnetic", "kind_of_order_is_decided_in_this_method": false}, "notes_on_the_results": {"notes": ["By Löwdin's projections, Al's p orbital along the axis of Vzz holds 0.46 electrons, and the two across it 0.42 each on average. These counts move charge from anions to cations, so they compare only between sites with like neighbours, and to about 0.03 electron. So small an imbalance says little about the gradient.", "At Ca, Mn, O1, O2 and O3, a coarser mesh of k-points may change the gradient by up to a quarter, or by 0.04 × 10²¹ V/m² where it is small.", "Where the asymmetry is near 1, Vzz's sign and axis say little.", "The remaining notes are on the crystal's structure and ground state.", "The electrons with a U may settle in several states, and this is the lowest that a search found in this cell.", "The crystal comes out as a metal with its U, which suits insulators: a U favours moments, and an order of charges or orbitals that would open a gap can be missed."]}, "run_times": {"this_property": ["r²SCAN+U single point with electric field gradients, 2 runs (18 atoms, spin-polarised): 44 s (400 k-points) and 96 s (864 k-points) on 16 vCPUs (AMD EPYC).", "r²SCAN+U single point (18 atoms, 400 k-points, spin-polarised): 59 s on 16 vCPUs (AMD EPYC).", "Together these used 53 vCPU-minutes."]}}